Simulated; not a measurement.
{"formula": "HgGa4P4Se", "space_group": "R3m", "property": "point defect", "of": {"defect": "Ni on Ga's site", "site": ["Ga", "3a", 0, 0, 0.5885]}, "method": {"name": "HSE06 supercell at one k-point, with the atoms held where r²SCAN left them after a search in PBEsol, and corrected for its size", "program": "VASP 6.6.1, with our DFT code for the band gap and the permittivities, and pydefect 0.10.1 for the correction", "known_error": "Twelve levels of V to Ni in five semiconductors, none an oxide or halide, lay 0.2 eV too near the valence band on average and up to 0.75."}, "notes": ["Where Ni has a partly filled d or f shell, its levels are less sure, since its structures and spins come from semilocal functionals, and a hybrid too can misplace such a shell.", "Only the nearest neighbours are listed, so longer bonds may be left out.", "The remaining notes are on the crystal's structure and ground state.", "With spin–orbit coupling a gap in r²SCAN is usually too narrow, so it needn't be nearer the real one than the gap without."], "caution": "The crystal's structure or ground state is in some doubt; see the notes after the results.", "structure": {"cell": {"a": 3.904, "c": 49.27}, "sites": [["Hg", "3a", 0, 0, 0], ["Ga", "3a", 0, 0, 0.1919], ["Ga", "3a", 0, 0, 0.398], ["Ga", "3a", 0, 0, 0.5885], ["Ga", "3a", 0, 0, 0.795], ["P", "3a", 0, 0, 0.0494], ["P", "3a", 0, 0, 0.2399], ["P", "3a", 0, 0, 0.4461], ["P", "3a", 0, 0, 0.843], ["Se", "3a", 0, 0, 0.6374]], "relaxed_in": "r²SCAN", "starting_structure": "a calculated one, made by putting other elements into a structure from the Materials Project or the Crystallography Open Database and relaxing it with the learned potential PET-OMat"}, "values": {"host_band_gap_eV": 1.63, "stable_charges": [0, -1, -2], "transition_levels": [{"charges": "0/-1", "above_valence_band_eV": 0.02, "below_conduction_band_eV": 1.62}, {"charges": "-1/-2", "above_valence_band_eV": 1.19, "below_conduction_band_eV": 0.44}]}, "ground_state": {"method": "r²SCAN", "program": "our DFT code", "energy_above_hull_meV_per_atom": 29, "magnetic_order": "none"}, "notes_on_the_results": {"notes": ["Charges from +1 to −3 were calculated, in a supercell of 70 atoms whose images lie 10.3 Å apart. There, at one mean-value k-point, away from Γ, VASP relaxed 24 defect structures with PBEsol, and then, with r²SCAN, the best at each charge that the defect held. A relaxation stops, often at its first step in the second functional, once it is predicted to gain under 4 meV more in the first or 8 meV in the second, and that gain is counted. One that runs out of steps may have up to 50 meV left. The size correction (after Kumagai and Oba) uses a static permittivity of 12.9 to 14.5 by axis. Of three sites it is on the one that is lowest at a charge of −1, by 0.31 and 0.42 eV in PBEsol. Its other charges were started only there, and on another site its levels may differ. Of the four sites that Ga has, only three were calculated.", "VASP then ran HSE06 on five of the defect's structures and on the perfect cell, with the atoms held. Those are the states that were stable in r²SCAN or might become so, with any other spin that lay lowest in PBEsol but that neither of the two could hold, and the hybrid hasn't tested any other charge. The valence-band top is the perfect cell's highest level, moved by r²SCAN's step from its k-point to the true top, and the gap of 1.6 eV is HSE06's by our DFT code. These values leave out spin–orbit coupling, which narrows the ground state's gap by 0.11 eV.", "As the Fermi level rises through the gap, the defect's charge goes from 0 to −1, then −2. (0/−1) lies 0.02 eV above the valence-band top and 1.62 eV below the conduction-band bottom. (−1/−2) lies 1.19 eV above the valence-band top and 0.44 eV below the conduction-band bottom. No positive state was found to be stable in the gap.", "Counting from the valence-band top, the study from r²SCAN's energies, in the same gap, has (0/−1) at 0.26 eV; (−1/−2) at 1.07 eV.", "At a charge of −1, with two unpaired electrons and 79% of the atoms' spin on one Ni, it has 3 P at 2.28 Å and 1 Se at 2.32 Å, where Ga had 3 P at 2.38 Å and 1 Se at 2.41 Å. At a charge of −2, with one unpaired electron and 89% of the atoms' spin on one Ni, it has 3 P at 2.22 Å and 1 Se at 2.34 Å, where Ga had 3 P at 2.38 Å and 1 Se at 2.41 Å. At a charge of 0, with three unpaired electrons and 58% of the atoms' spin on one Ni, it has 3 P at 2.25 Å and 1 Se at 2.29 Å, where Ga had 3 P at 2.38 Å and 1 Se at 2.41 Å.", "The remaining notes are on the crystal's structure and ground state.", "Without spin–orbit coupling, a narrow gap in r²SCAN of a compound of Sb, Te, Hg or Tl can be too wide as well as too narrow."]}, "run_times": {"this_property": ["Our DFT code, r²SCAN single point (10 atoms, 49 k-points): 11 s on 4 vCPUs (AMD EPYC).", "Our DFT code, HSE06 single point with band energies (10 atoms, 100 k-points, bands at 2 k-points): 40 min on 16 vCPUs (AMD EPYC).", "Our DFT code, r²SCAN single point with band energies (10 atoms, 121 k-points, bands at 4 k-points): 13 s on 4 vCPUs (AMD EPYC).", "Our DFT code, r²SCAN DFPT Γ-point phonons, permittivity and Born charges with their ground state (10 atoms, 128 k-points, 1,024-point k-mesh for the density and further k-points of its own for the field's response): 2.3 min on 16 vCPUs (AMD EPYC).", "pydefect, finite-size charge corrections, 31 runs: 2 to 3 s each on 4 vCPUs, summing to 67 s.", "Its runs, timed or not, include those on the perfect crystal, and the semilocal search for the defect's structures."]}}